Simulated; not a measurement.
{"step": "As• + HF → As–F + H", "site": "a dangling bond on As, backed by two Ga and one As", "place": "1.2 Å into the GaAs from interface 1, the upper As-terminated (001) face of GaAs under Al₂O₃", "stack": "Al₂O₃ on As-terminated GaAs(001)", "series": ["a molecule that passivates one dangling bond and frees an H atom (at H105, a dangling bond on As, backed by two Ga and one As) in a stack of Al₂O₃ on As-terminated GaAs(001), by the molecule", "the step X• + HF → X–F + H (X is the site's own atom), at the dangling bonds in a stack of Al₂O₃ on As-terminated GaAs(001)"], "model": "The clean cell has 242 atoms and is 11.3 × 11.3 Å in the plane. It repeats 19 Å of GaAs and 12 Å of amorphous Al₂O₃, with no vacuum. The cell is a periodic stack of 19 Å of GaAs(001), at its own r²SCAN lattice in the plane, and 12 Å of amorphous Al₂O₃, of about 3.1 g/cm³. The channel's two faces have 12 As–Al and 4 As–H bonds, and 4 As–As between their own atoms. The film has just enough oxygen to close every shell. The learned potentials NEP89 and PET-MAD melted the film and cooled it over about 110 ps, with restraints that kept the faces' chosen bonds, the layers and a small dipole, and kept it from crystallising. It was chosen from several such quenches for a clean gap and a weak field in the channel, in r²SCAN. r²SCAN made and undid 24 defects in it, to let it settle, and relaxed its atoms and its period. A real interface has many local structures, and this is only one model. Its faces' As was allowed to bond to the film's metal but not to O, which sets a large dipole. Eight As atoms there are threefold. In HSE06 the film's bands, and probably its defects' levels with them, lie 1.0 eV lower against the channel than on a cation-terminated (001) face, and the barrier for electrons is 0.4 eV in place of 1.4. Measured barriers are nearer the latter.", "method": "Plane-wave PAW DFT in our DFT code, with waves that fade out about a cutoff of 510 eV and end at 561, the one k-point (¼, ¼, ¼) and 0.01 eV of Gaussian smearing. A model of springs sketched routes for this step, with its possible partners and the sides from which they meet. A learned potential followed those, and proposed 3 routes. The meta-GGA r²SCAN took a single point at each one's top, and relaxed the ends of each, with all atoms free in a fixed lattice. It ran a climbing-image nudged elastic band of five inner images on 2 of them, and the one with about the lowest top is given, with a preference for the named bonds and for low ends. The screened hybrid HSE06 then relaxed that route's ends and band again. The values in the double range-separated hybrid HISS and the long-range corrected hybrid LC-ωPBE are single points on HSE06's structures. The values in r²SCAN+rVV10 and the GGA RPBE are single points on r²SCAN's structures. The periodic images of each stage's fitted dipole are removed by this study's own model of layered dielectrics. Every functional's start, top and end were solved with a search for lower electronic states. This is one step at one site of one model, and another mechanism can be lower. The energies have no vibrations, tunnelling or temperature.", "known_errors": "Against 10 measured activation energies of H₂'s reaction with dangling bonds and of the H's loss, with zero-point terms, HSE06 was 0.35 eV off on average (16% of their size). That missed our marks, but beat predicting no change between like cases. The others' mean misses were: HISS 0.36 eV (17%), r²SCAN 0.39 eV (18%). At the Si and Ge of a channel, its barriers counted from H₂ in the gas were on average 0.33 eV too low (21%), and its energies to free an H atom 0.48 eV too high (18%). Some of the measured barriers count from H₂ dissolved in the oxide, which could move that first error by 0.1 eV (6%) either way. Those are all in Si, SiGe, SiC or SiO₂, and no other material's, passivant's or step's energy was checked. In 162 cases drawn at random, a wider search from another seed found a top over 0.1 eV lower in r²SCAN for 11, by up to 1.05 eV (65% of its barrier). In 124 cases, VASP's r²SCAN barrier on the same structures differed by 0.01 eV on average (0.9%). A site alone was relaxed once from the clean stack's structure, with no search for lower forms. ", "notes": ["In HSE06 and r²SCAN the H that is given off ends bonded to Ga96, and not as a free atom.", "In HSE06 and r²SCAN the program warned that an end may lie above its minimum, which would make the barrier from it too low.", "In HSE06 the path passes a well of at least 0.87 eV, so it is more than one step, and only one of its tops was climbed.", "In HSE06 the path dips at least 0.64 eV under its start on that side of the top, so the barrier from that dip is higher.", "In HSE06 the path dips at least 0.14 eV under its end on that side of the top, so the barrier from that dip is higher.", "In r²SCAN the path passes a well of at least 0.81 eV, so it is more than one step, and only one of its tops was climbed.", "In r²SCAN the path dips at least 0.57 eV under its start on that side of the top, so the barrier from that dip is higher."], "conventions": "The reaction energy is the end's less the start's. Each is this route's own local minimum, with the reactants or the products side by side, and their lowest form can lie well under it. Atoms keep their numbers in the clean stack, but for added ones and the site's own H, which follow those, and z runs across the layers. Each near atom is given in one periodic image, so a bond may cross the cell's edge. An IAO charge is an atom's charge in our DFT code's intrinsic atomic orbitals.", "bonds_in_HSE06": {"broken": ["F243–H244"], "formed": ["Ga96–H244", "As99–F243", "Al180–O194", "Al210–F243"]}, "reverse_barrier_eV": {"HSE06": 1.03, "LC-ωPBE": 1.19, "r²SCAN": 0.98, "r²SCAN+rVV10": 0.95, "RPBE": 0.95}, "agreement_of_the_functionals": {"spread_of_the_barrier": "0.33 eV, or 16% of HSE06's barrier", "all_give_the_reaction_energy_one_sign": true}, "paths": {"HSE06": {"distance_along_it_angstrom": [0.0, 1.73, 3.23, 5.04, 6.45, 8.49, 10.94], "uncorrected_energy_eV": [0.0, 0.23, -0.01, -0.64, 2.1, 0.94, 1.08], "lengths_angstrom": {"Ga96–H244": [3.45, 3.72, 4.05, 4.22, 3.42, 3.65, 1.66], "As99–F243": [2.84, 2.63, 2.57, 2.61, 2.0, 2.05, 1.97], "Al180–O194": [2.7, 2.07, 2.14, 2.14, 2.13, 2.11, 2.12], "Al210–F243": [3.73, 2.55, 1.77, 1.73, 1.82], "F243–H244": [0.98, 1.04, 1.31, 1.46, 2.36, 2.26, 3.67]}}, "r²SCAN": {"distance_along_it_angstrom": [0.0, 3.19, 4.98, 6.37, 7.92, 9.9], "uncorrected_energy_eV": [0.0, 0.24, -0.04, -0.57, 2.01, 1.01, 1.04], "lengths_angstrom": {"Ga96–H244": [3.46, 3.7, 4.06, 4.19, 3.45, 3.29, 1.67], "As99–F243": [2.83, 2.63, 2.57, 2.58, 2.05, 2.0, 1.99], "Al180–O194": [2.72, 2.15, 2.2, 2.56, 2.18, 2.14, 2.16], "Al210–F243": [3.72, 2.57, 1.78, 1.74, 1.77, 1.8, 1.81], "F243–H244": [0.99, 1.05, 1.31, 1.46, 2.27, 2.38, 3.53]}}}, "hydrogen's_vibrations_in_r²SCAN": {"moving_atoms_with_all_others_held": ["H244"], "harmonic_modes_per_cm": {"start": [998, 1040, 2531], "top": ["1473i", 519, 639], "end": [466, 597, 1353]}, "zero_point_energy_to_add_eV": {"barrier": {"H": -0.211, "D": -0.15}, "reverse_barrier": {"H": -0.078, "D": -0.055}, "reaction_energy": {"H": -0.134, "D": -0.094}}}, "rates": {"about": "Estimates as (kT/h) exp(−barrier/kT), with any zero-point term above, and with no entropy or tunnelling. They are for atoms that already lie as at that end, so the supply of a reactant isn't in them. A barrier under 0.15 eV has none, nor has a path with no top between its ends, or an end that is held or that lies over a dip. The isotope ratio is from the harmonic partition functions of the modes above. An error of 0.1 eV is a factor of 18 at 125 °C, and of 6 at 400 °C.", "reverse at 125 °C": {"log10_per_second": {"r²SCAN": 1.5, "r²SCAN+rVV10": 1.9, "RPBE": 1.9}, "spread_in_decades": 0.4, "rate_over_that_with_D_for_every_moving_H": 2.0}, "reverse at 400 °C": {"log10_per_second": {"r²SCAN": 6.4, "r²SCAN+rVV10": 6.6, "RPBE": 6.6}, "spread_in_decades": 0.2}}, "electrons_in_HSE06": {"gap of GaAs, eV": 1.25, "start": {"iao_charges": {"F243": -0.49, "H244": 0.43, "As99": -0.06}, "hirshfeld_spins": {"As104": 0.66}, "localised orbitals over the valence edge of GaAs": [{"eV": 0.56, "spin": "down", "filling": 0.0, "largest_shares": {"As104": 0.55}}]}, "top": {"iao_charges": {"F243": -0.49, "H244": 0.13, "As99": 0.44}, "hirshfeld_spins": {"H244": 0.32, "O168": 0.16, "As99": 0.07, "Ga91": 0.05}, "localised orbitals over the valence edge of GaAs": [{"eV": 0.38, "spin": "up", "filling": 1.0, "largest_shares": {"H244": 0.39, "O168": 0.14}}, {"eV": 1.21, "spin": "up", "filling": 0.0, "largest_shares": {"As99": 0.37, "F243": 0.09}}]}, "end": {"iao_charges": {"F243": -0.47, "H244": -0.08, "As99": 0.48}, "hirshfeld_spins": {"As104": 0.43, "H244": 0.16, "Ga96": 0.07}, "localised orbitals over the valence edge of GaAs": [{"eV": -0.12, "spin": "up", "filling": 1.0, "largest_shares": {"As104": 0.33, "H244": 0.19, "As87": 0.05}}, {"eV": 1.19, "spin": "down", "filling": 0.0, "largest_shares": {"As104": 0.27, "H244": 0.14, "As99": 0.08}}]}}, "ends_in_HSE06": {"start": [{"atom": "F243", "bonds_angstrom": {"H244": 0.981}}, {"atom": "H244", "bonds_angstrom": {"F243": 0.981}}, {"atom": "As99", "bonds_angstrom": {"As98": 2.498, "Ga91": 2.543, "Ga92": 2.576}, "bond_angles_degrees": [99.6, 107.5, 107.9]}], "end": [{"atom": "F243", "bonds_angstrom": {"Al210": 1.821, "As99": 1.97}, "bond_angles_degrees": [150.7]}, {"atom": "H244", "bonds_angstrom": {"Ga96": 1.657}}, {"atom": "As99", "bonds_angstrom": {"F243": 1.97, "As98": 2.436, "Ga91": 2.568, "Ga92": 2.601}, "bond_angles_degrees": [93.8, 94.4, 114.1, 115.3, 116.8, 118.6]}]}, "near_atoms_in_HSE06_angstrom": {"start": {"H244": [0.07, 0.38, 0.08], "O168": [-0.66, -0.28, 1.17], "Al213": [-1.76, -1.27, 0.14], "F243": [0.36, -0.78], "O133": [0.49, 1.93], "Al230": [-0.82, 1.02, 2.48], "Ga91": [0.98, -1.39, -2.32], "Al152": [-0.48, -1.67, 2.44], "As102": [-0.3, -2.9, -0.88], "O212": [1.3, -1.8, 2.11], "Al210": [2.54, -0.51, 1.97], "As99": [2.9, -0.54, -0.87], "Ga96": [-1.95, 1.64, -2.41], "As103": [-3.4, 0.21, -0.94], "Al140": [-0.36, 3.45, 1.02], "As88": [0.17, -3.74], "O238": [3.22, 1.18, 1.75], "As104": [-0.6, 3.41, -1.35], "Al135": [2.49, -3.14, 2.47], "O139": [3.8, -1.76, 2.3], "Ga92": [3.66, 1.47, -2.3], "As98": [4.72, -2.24, -0.94], "As81": [2.3, -2.7, -3.92], "As84": [5.17, 0.3, -3.86], "O194": [0.26, -2.96, 8.24], "Al180": [0.16, -2.85, 10.93]}, "top, those over 0.1 Å from the start": {"H244": [0.0, 0.0, 0.0], "F243": [2.27, -0.53, 0.36], "Ga91": [0.75, -1.38, -2.43], "O212": [1.27, -1.84, 2.28], "Al210": [2.49, 2.13], "As99": [2.93, -1.53], "Ga96": [-1.84, 1.76, -2.28], "As88": [-0.51, 0.27, -3.76], "As104": [-0.86, 3.74, -1.28], "Ga92": [3.79, -2.49], "As98": [4.65, -2.13, -1.06], "O194": [0.24, -2.96, 8.5], "Al180": [0.16, -2.88, 10.63]}, "end, those over 0.1 Å from the start": {"H244": [-0.51, 1.51, -1.11], "O168": [-0.66, -0.32, 1.28], "Al213": [-1.68, -1.22, 0.17], "F243": [2.21, -0.51, 0.3], "Ga91": [0.81, -1.44, -2.58], "O212": [1.25, -1.84, 2.29], "Al210": [2.44, 2.11], "As99": [2.94, -0.48, -1.53], "Ga96": [-1.75, 1.63, -2.2], "As88": [-0.5, 0.24, -3.85], "As104": [-0.83, 3.88, -1.27], "Ga92": [3.81, 1.78, -2.48], "As98": [4.66, -2.15, -1.07], "As81": [2.32, -2.7, -4.03], "O194": [0.23, -2.96, 8.52], "Al180": [0.16, -2.88, 10.64]}}, "other_routes_in_r²SCAN": ["Its top lies 1.47 eV under the given one's, and in it As99–F243 doesn't change as named."], "run_times": ["r²SCAN relaxation in our DFT code (242 atoms): 146 s on 16 vCPUs (AMD EPYC).", "r²SCAN single point with a search for lower states in our DFT code, 6 runs (241 to 243 atoms): 100 to 255 s each on 32 vCPUs (AMD EPYC, Intel Xeon).", "sketches of the reaction's routes from a model of springs: 6 s on 2 vCPUs (AMD EPYC).", "searches for saddles and their ends with a learned potential, and not DFT (243 atoms): 68 s on one shared H100.", "r²SCAN single point in our DFT code, 3 runs (243 atoms): 146 to 253 s each on 16 vCPUs (AMD EPYC 9R45, Intel Xeon, Intel Xeon 6975P-C).", "r²SCAN relaxation of a reaction's end in our DFT code, 10 runs (241 to 243 atoms): 221 to 1,368 s each on 16 vCPUs (AMD EPYC, Intel Xeon, Intel Xeon 6975P-C).", "r²SCAN elastic band in our DFT code, 2 runs (243 atoms): 2,133 to 3,758 s each on 32 vCPUs (AMD EPYC, Intel Xeon).", "HSE06 relaxation in our DFT code (242 atoms): 32 s on one H200.", "HSE06 single point with a search for lower states in our DFT code (242 atoms): 48 s on one H200.", "HSE06 relaxation of a reaction's end in our DFT code, 4 runs (241 to 243 atoms): 323 to 1,458 s each on 32 vCPUs (AMD EPYC, Intel Xeon).", "HSE06 elastic band in our DFT code (243 atoms): 591 s on one H100.", "HSE06 single point with a search for lower states in our DFT code, 4 runs (242 to 243 atoms): 1,169 to 1,851 s each on 32 vCPUs (AMD EPYC, Intel Xeon).", "HSE06 single point with a search for lower states in our DFT code (241 atoms): 48 s on one H100.", "HISS single point with a search for lower states in our DFT code, 4 runs (242 to 243 atoms): 818 to 3,081 s each on 32 vCPUs (AMD EPYC, Intel Xeon).", "HISS single point with a search for lower states in our DFT code (242 atoms): 74 s on one H200.", "HISS single point with a search for lower states in our DFT code (241 atoms): 65 s on one H100.", "RPBE single point with a search for lower states in our DFT code, 6 runs (241 to 243 atoms): 111 to 312 s each on 32 vCPUs (AMD EPYC, Intel Xeon).", "r²SCAN+rVV10 single point with a search for lower states in our DFT code, 6 runs (241 to 243 atoms): 139 to 388 s each on 32 vCPUs (AMD EPYC, Intel Xeon).", "LC-ωPBE single point with a search for lower states in our DFT code, 4 runs (242 to 243 atoms): 2,633 to 4,991 s each on 32 vCPUs (AMD EPYC, Intel Xeon).", "LC-ωPBE single point with a search for lower states in our DFT code (242 atoms): 105 s on one H200.", "LC-ωPBE single point with a search for lower states in our DFT code (241 atoms): 118 s on one H100.", "r²SCAN displacements of hydrogen in our DFT code, 3 runs (243 atoms): 504 to 2,531 s each on 16 vCPUs (AMD EPYC, Intel Xeon)."]}